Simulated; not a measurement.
{"material": "amorphous Ta₄₈Te₅₂ oxide", "family": "optical oxide films and glasses", "design": {"base": "Te", "second": "Ta", "second_percent": 48, "third": null, "third_percent": 0, "fourth": null, "fourth_percent": 0}, "nominal_atomic_percent": {"O": 69.14, "Ta": 14.81, "Te": 16.05}, "method": "One cell of this glass, which learned potentials quenched from the melt and DFT then relaxed. One cell's values scatter about the glass's. Springs kept the hot anions from pairing. So fast a quench leaves more disorder than a real glass has, and the composition may really crystallise or unmix. VASP then calculated the cells in r²SCAN+rVV10 at one k-point, without spin. A cell counts as relaxed if no force is over 0.15 eV/Å. A learned potential proposes how the ions follow a strain or a field, and directions in which it slides are pinned. That can leave one cell's modulus a fifth too high. The moduli are Voigt's averages, an upper bound. Neighbours are counted within 1.32 times the cation's usual distance to its three nearest anions, and their means are over the cations. The mean bond length averages each kind of bond's median. The formation energy is from the elements' crystals and molecules, whose runs had their own cutoff and k-meshes, with no correction. The electrons' responses are plain r²SCAN's. The spectrum is of independent electrons on a finer mesh, with the empty bands raised by HSE06's shift. Tauc's line is fitted where α is 30,000 to 200,000 per cm, and no gap is given where it ends well below the cells' lowest transitions. The index is at 633 nm, from ε∞ in a finite field, with that spectrum's dispersion.", "check_against_measurements": {"summary": "Against measurements on dense films and bulk glasses of oxides and oxynitrides, this method's mean error, and its root-mean-square error in a change, were: density 1% low and 5% (45 cases); Young's modulus 18% low and 21% (29 cases); index 1% high and 3% (34 cases); dielectric constant κ 3% low and 37% (76 cases); Tauc gap 13% low and 23% (31 cases, and 1 with no value). Over amorphous materials of all sorts, they were 1% high and 2% for 50 bond lengths, and 1% high and 13% for 53 coordination numbers. No formation energy or thermal conductivity was compared.", "properties": {"density": {"bar": "met", "least_change_taken_as_resolved": "12%"}, "Young's modulus": {"bar": "missed, with an error in a change of 21% (23% among films), against a bar of 11% and 64% for predicting no change", "least_change_taken_as_resolved": "26%"}, "refractive index": {"bar": "missed, with an error in a change of 4.1% among films, against a bar of 3.5% and 19% for predicting no change", "least_change_taken_as_resolved": "7%"}, "dielectric constant κ": {"bar": "missed, with an error in a change of 37% (45% among films), against a bar of 15% and 90% for predicting no change", "least_change_taken_as_resolved": "57%"}, "Tauc gap": {"bar": "missed, with an error in a change of 23%, against a bar of 9% and 39% for predicting no change", "least_change_taken_as_resolved": "26%"}, "mean bond length": {"bar": "missed, with an error in a change of 2.7% among films, against a bar of 2% and 22% for predicting no change", "least_change_taken_as_resolved": "4%"}, "mean coordination number": {"bar": "missed, with an error in a change of 13% (15% among films), against a bar of 10% and 69% for predicting no change", "least_change_taken_as_resolved": "17%"}}}, "atoms_in_the_cell": {"O": 67, "Ta": 14, "Te": 16}, "density_g_per_cm3": 6.62, "youngs_modulus_gpa": 68.679, "mean_coordination": 4.867, "mean_bond_length_angstrom": 1.965, "formation_energy_ev_per_atom": -2.087, "static_dielectric_constant": 23.815, "refractive_index": 2.17, "tauc_gap_ev": 3.965, "bulk_modulus_gpa": 48.725, "shear_modulus_gpa": 27.144, "electronic_dielectric_constant": 4.468, "hse06_gap_between_levels_at_gamma_ev": 3.98, "failures": [], "structure_from_the_learned_potential": {"cubic_cell_side_angstrom": 11.194, "positions_angstrom": {"O": [[9.963, 5.008, 5.957], [10.433, 11.017, 10.991], [4.415, 0.491, 4.355], [10.243, 3.83, 8.255], [5.564, 2.28, 10.741], [6.593, 8.291, 2.071], [4.374, 9.938, 1.359], [7.481, 6.809, 9.712], [4.277, 4.668, 7.52], [9.818, 8.142, 2.186], [1.751, 0.092, 4.062], [1.28, 0.451, 9.865], [10.841, 2.648, 10.793], [8.215, 2.623, 2.429], [1.468, 3.643, 7.257], [8.056, 8.373, 4.327], [9.273, 6.028, 3.702], [2.621, 6.442, 7.952], [0.298, 4.356, 3.714], [8.728, 11.093, 1.9], [1.443, 9.722, 8.456], [4.165, 10.247, 9.022], [2.572, 6.405, 10.998], [5.317, 7.225, 7.278], [3.762, 4.288, 10.015], [8.298, 1.494, 10.763], [6.366, 5.144, 5.633], [10.544, 7.831, 5.457], [4.567, 8.911, 5.106], [6.636, 2.074, 5.523], [1.099, 8.318, 1.071], [8.203, 8.476, 7.212], [11.0, 1.546, 2.126], [3.704, 6.2, 5.239], [0.254, 5.894, 1.099], [4.776, 1.447, 1.915], [7.81, 2.639, 8.324], [6.816, 5.747, 2.982], [9.403, 2.112, 6.231], [1.155, 6.811, 3.404], [1.775, 11.094, 1.329], [10.047, 10.397, 4.297], [8.038, 10.86, 6.118], [10.582, 9.87, 7.021], [3.418, 11.062, 6.633], [10.468, 8.766, 9.348], [3.412, 1.768, 8.936], [8.786, 10.476, 9.153], [5.618, 3.262, 3.502], [4.021, 7.246, 1.976], [6.574, 9.119, 9.253], [0.471, 2.23, 5.124], [2.794, 3.772, 4.919], [1.126, 6.021, 5.961], [8.67, 4.406, 10.37], [6.456, 10.943, 0.217], [2.439, 4.8, 1.704], [2.214, 2.477, 0.442], [1.86, 9.066, 5.827], [6.312, 0.544, 8.039], [8.593, 6.37, 0.967], [6.136, 4.718, 9.365], [8.419, 8.904, 11.096], [1.089, 0.894, 7.344], [2.586, 9.098, 3.223], [10.201, 1.327, 8.545], [9.772, 6.659, 8.384]], "Ta": [[2.591, 4.987, 6.446], [2.654, 0.185, 8.317], [10.987, 6.058, 4.533], [2.125, 6.81, 1.767], [8.394, 10.767, 0.031], [8.521, 8.377, 9.034], [8.142, 7.271, 2.773], [9.184, 9.411, 5.521], [9.233, 2.668, 9.743], [3.186, 10.178, 4.903], [0.013, 2.391, 6.982], [10.844, 10.642, 9.044], [7.734, 1.407, 6.829], [0.786, 1.288, 0.367]], "Te": [[7.189, 4.272, 4.173], [9.338, 1.293, 3.086], [5.145, 8.321, 0.881], [5.685, 9.949, 7.847], [5.352, 7.042, 5.341], [7.209, 5.434, 10.961], [4.349, 6.194, 8.727], [5.073, 2.986, 9.044], [5.876, 1.329, 3.541], [2.035, 4.497, 11.016], [0.681, 8.35, 7.1], [9.006, 5.171, 7.558], [1.02, 10.051, 2.736], [4.737, 0.557, 0.257], [1.561, 2.951, 3.745], [10.462, 7.396, 0.53]]}}, "structure_relaxed_by_dft": {"cubic_cell_side_angstrom": 11.23, "positions_angstrom": {"O": [[10.02, 5.054, 5.997], [10.457, 11.036, 11.019], [4.4, 0.548, 4.379], [10.255, 3.858, 8.275], [5.556, 2.267, 10.787], [6.63, 8.234, 2.051], [4.525, 10.028, 1.536], [7.498, 6.825, 9.76], [4.294, 4.671, 7.556], [9.858, 8.151, 2.157], [1.747, 0.078, 4.052], [1.276, 0.446, 9.898], [10.894, 2.634, 10.791], [8.254, 2.628, 2.439], [1.429, 3.692, 7.242], [8.104, 8.377, 4.32], [9.345, 6.032, 3.701], [2.654, 6.437, 7.982], [0.32, 4.375, 3.754], [8.718, 11.156, 1.887], [1.413, 9.785, 8.464], [4.167, 10.29, 9.064], [2.549, 6.412, 11.031], [5.324, 7.229, 7.281], [3.774, 4.3, 10.063], [8.335, 1.501, 10.798], [6.407, 5.178, 5.642], [10.58, 7.858, 5.475], [4.535, 8.924, 5.116], [6.61, 2.046, 5.592], [1.101, 8.315, 1.076], [8.239, 8.523, 7.213], [11.005, 1.545, 2.111], [3.746, 6.178, 5.234], [0.254, 5.895, 1.147], [4.882, 1.49, 1.947], [7.84, 2.631, 8.364], [6.879, 5.727, 3.005], [9.4, 2.142, 6.257], [1.179, 6.837, 3.424], [1.752, 11.091, 1.321], [10.066, 10.413, 4.278], [8.063, 10.904, 6.084], [10.621, 9.916, 7.013], [3.428, 11.073, 6.663], [10.467, 8.803, 9.339], [3.419, 1.784, 8.965], [8.796, 10.528, 9.166], [5.663, 3.27, 3.578], [4.043, 7.308, 1.956], [6.588, 9.135, 9.255], [0.444, 2.236, 5.127], [2.78, 3.768, 4.943], [1.174, 6.072, 5.968], [8.671, 4.409, 10.395], [6.459, 10.971, 0.159], [2.483, 4.825, 1.702], [2.215, 2.473, 0.479], [1.851, 9.118, 5.833], [6.335, 0.517, 8.083], [8.643, 6.355, 0.956], [6.146, 4.728, 9.413], [8.448, 8.943, 11.096], [1.126, 0.964, 7.36], [2.594, 9.132, 3.223], [10.23, 1.326, 8.551], [9.756, 6.667, 8.418]], "Ta": [[2.613, 5.004, 6.472], [2.644, 0.205, 8.349], [11.051, 6.097, 4.565], [2.148, 6.835, 1.785], [8.41, 10.81, 0.014], [8.526, 8.399, 9.045], [8.201, 7.258, 2.77], [9.209, 9.435, 5.524], [9.259, 2.678, 9.762], [3.196, 10.237, 4.909], [11.214, 2.417, 6.991], [10.859, 10.685, 9.086], [7.743, 1.382, 6.875], [0.782, 1.294, 0.373]], "Te": [[7.236, 4.282, 4.21], [9.363, 1.292, 3.087], [5.169, 8.41, 0.905], [5.663, 9.988, 7.892], [5.361, 7.067, 5.345], [7.239, 5.457, 10.999], [4.386, 6.21, 8.739], [5.072, 3.005, 9.109], [5.903, 1.339, 3.612], [2.053, 4.515, 11.067], [0.683, 8.42, 7.103], [9.024, 5.184, 7.566], [1.022, 10.064, 2.738], [4.761, 0.568, 0.321], [1.551, 2.96, 3.775], [10.519, 7.377, 0.528]]}}, "run_times": ["melt and quench on the learned potential PET-MAD-S 1.6 (with VASP's single points, to correct its pressure), 6 runs (97 to 104 atoms): 8,537 to 15,334 s each on 4 vCPUs (AMD EPYC).", "r²SCAN+rVV10 relaxation in VASP, 6 runs (97 to 104 atoms): 404 to 969 s each on 16 vCPUs (AMD EPYC, Intel Xeon).", "r²SCAN response to a field in VASP, 4 runs (97 to 104 atoms): 1,326 to 2,143 s each on 16 vCPUs (AMD EPYC, Intel Xeon).", "r²SCAN+rVV10 force constants in VASP, 4 runs (97 to 104 atoms): 377 to 992 s each on 16 vCPUs (AMD EPYC, Intel Xeon).", "r²SCAN+rVV10 elastic constants in VASP, 5 runs (97 to 104 atoms): 1,110 to 1,377 s each on 16 vCPUs (AMD EPYC).", "HSE06 levels in VASP, 4 runs (97 to 104 atoms): 191 to 315 s each on 16 vCPUs (AMD EPYC, Intel Xeon).", "r²SCAN optical spectrum in VASP, 4 runs (97 to 104 atoms): 431 to 1,059 s each on 16 vCPUs (AMD EPYC, Intel Xeon).", "r²SCAN response to a field in VASP (again, by damped steps, as the Born charges had missed their sum rule) (97 atoms): 4,778 s on 16 vCPUs (AMD EPYC).", "r²SCAN+rVV10 elastic constants in VASP, with no result: 973 s on 16 vCPUs (AMD EPYC)."]}